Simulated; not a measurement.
{"material": "amorphous Sn₃₁Ge₂₈In₂₂Ga₁₉ oxide", "nominal_atomic_percent": {"Ga": 6.8, "Ge": 10.02, "In": 7.87, "O": 64.22, "Sn": 11.09}, "how_its_cells_were_made": "The learned potential PET-MAD-S 1.6 cooled 6 melts of about 100 atoms (starting temperature 3400 to 3900 K) at 74 to 86 K/ps, with its pressure corrected to DFT's, to 45% of their starting temperature, and then to 300 K in a few ps. VASP, in r²SCAN+rVV10 without spin, then relaxed each glass's atoms and volume at 0 K. Springs kept the hot anions from pairing. So fast a quench leaves more disorder than a real glass has, and the composition may really crystallise or unmix.", "cell": "Number 2 of 6. One cell's values scatter about the glass's.", "atoms_in_the_cell": {"Ga": 7, "Ge": 10, "In": 7, "O": 63, "Sn": 11}, "structure": {"method": "A learned potential's quench, last relaxed in r²SCAN+rVV10 by our DFT code.", "cubic_cell_side_angstrom": 10.615, "positions_angstrom": {"Ga": [[2.82, 6.82, 2.13], [1.05, 1.92, 0.84], [6.42, 7.52, 7.66], [2.37, 1.85, 3.75], [1.12, 7.55, 8.0], [3.38, 2.56, 6.38], [6.38, 4.42, 6.24]], "Ge": [[4.54, 2.91, 1.1], [6.49, 9.47, 1.79], [4.0, 4.77, 3.88], [6.54, 10.55, 6.21], [9.92, 7.2, 5.87], [5.95, 4.32, 9.49], [3.92, 7.33, 9.72], [1.32, 5.47, 4.79], [2.83, 9.36, 4.11], [1.7, 0.09, 6.52]], "In": [[3.51, 10.51, 1.19], [6.38, 2.53, 3.9], [5.86, 7.71, 4.58], [9.19, 2.13, 6.43], [9.09, 10.13, 4.12], [8.25, 8.19, 10.24], [3.74, 5.38, 7.36]], "O": [[3.2, 0.29, 3.36], [7.08, 4.33, 8.1], [1.12, 1.48, 9.64], [2.67, 6.69, 8.63], [3.16, 0.88, 7.37], [2.28, 5.32, 3.13], [3.1, 1.96, 1.18], [3.66, 3.02, 4.36], [3.07, 5.45, 5.37], [9.77, 2.23, 1.26], [6.5, 8.78, 6.25], [2.33, 3.75, 7.47], [3.08, 8.93, 10.2], [7.23, 6.52, 3.21], [4.04, 8.67, 5.1], [5.75, 6.28, 6.39], [1.9, 1.64, 5.53], [5.71, 4.5, 4.42], [8.33, 0.07, 6.19], [1.17, 2.55, 2.63], [6.74, 4.9, 0.44], [5.8, 0.82, 4.93], [7.63, 9.43, 8.69], [5.79, 1.99, 1.91], [6.64, 7.85, 0.93], [0.31, 4.04, 4.85], [2.23, 8.46, 2.7], [5.75, 0.42, 7.71], [1.37, 9.67, 5.09], [9.98, 5.07, 2.25], [9.4, 7.09, 0.91], [7.57, 3.14, 5.64], [0.16, 6.75, 4.2], [0.15, 0.67, 7.15], [8.79, 5.94, 6.37], [4.87, 0.34, 10.1], [0.92, 6.45, 6.41], [4.83, 3.57, 6.95], [1.29, 4.03, 10.57], [4.98, 8.33, 8.61], [2.1, 9.27, 7.69], [1.4, 7.03, 0.84], [10.6, 6.3, 9.01], [10.02, 3.62, 7.67], [4.53, 6.58, 3.27], [7.98, 3.41, 2.78], [10.17, 8.41, 7.22], [5.05, 5.86, 9.02], [10.18, 9.18, 9.88], [8.85, 8.11, 4.78], [8.6, 1.24, 8.62], [7.71, 6.83, 8.77], [9.59, 1.53, 4.35], [7.19, 9.44, 3.38], [4.48, 3.5, 10.05], [6.85, 2.58, 10.06], [4.83, 9.29, 2.11], [9.88, 8.97, 2.52], [1.38, 0.03, 1.23], [4.55, 4.41, 2.09], [4.1, 6.66, 0.74], [7.47, 10.37, 0.63], [9.15, 4.46, 10.15]], "Sn": [[3.88, 10.07, 8.59], [8.13, 3.25, 0.79], [6.83, 0.63, 9.47], [9.99, 3.2, 3.23], [9.18, 7.0, 2.94], [1.0, 3.19, 8.77], [9.48, 10.12, 8.16], [8.93, 5.27, 8.25], [0.59, 8.9, 1.02], [5.85, 6.13, 1.74], [0.06, 5.55, 0.36]]}}, "density": {"method": "The volume that VASP's r²SCAN+rVV10 gave after the learned potential's quench.", "known_error": "It was 4% from the measured density (root mean square) in 45 oxide glasses and dense films.", "g_per_cm3": 6.01}, "thermal_conductivity": {"method": "Calculated by the harmonic theory of Allen and Feldman, in r²SCAN+rVV10 without spin, by our plane-wave PAW DFT code. That relaxed the cell's atoms again at its volume, to 0.003 eV/Å, and found its force constants by perturbation theory, at 500 eV and Γ. They were interpolated to 4×4×4 wavevectors, with the long-ranged forces of the Born charges. A mode's diffusivity sums its couplings to the others by the heat flux, and we gave that sum's delta function a Gaussian's standard deviation of 1.1 meV, which is four spacings of the lower half of the modes. The modes have Bose–Einstein statistics, and the structure is frozen at every temperature. Anharmonicity, the long free paths of sound waves, any electrons' heat and a film's interfaces are left out.", "known_error": "It usually reads low, and it failed its check on films. For about 55 bulk oxide glasses at room temperature, it gave a median 0.8 of the measured value, and 0.65 to 1.1 for eight in ten. About a quarter of those were measured as diffusivities, which we multiplied by our own heat capacities. For 19 oxide and nitride films the median was 0.8 too, but that range was 0.5 to 1.6, and it predicted the changes between one laboratory's films no better than assuming none. In–Zn and In–Ga–Zn oxides read 0.45 to 0.75, and no oxide of Hf or Zr could be checked. Other temperatures are nearly unchecked, and the cold values can be much lower still, as Si₃N₄'s was at 100 K.", "at_300_k_w_per_m_k": 0.784, "along_x_y_and_z_at_300_k_w_per_m_k": [0.738, 0.76, 0.853], "by_temperature_w_per_m_k": {"100 K": 0.42, "150 K": 0.564, "200 K": 0.664, "250 K": 0.734, "300 K": 0.784, "400 K": 0.846, "500 K": 0.881, "600 K": 0.902}}, "dielectric_response": {"method": "Perturbation theory in r²SCAN+rVV10 by our DFT code, on a shifted 2×2×2 mesh, with the ions' part from the harmonic modes at Γ. One soft mode can dominate that part in a cell.", "known_error": "These weren't themselves checked against measurements. In 356 oxide cells both constants were a median 2% above those of a method in VASP, whose static constant erred by about 25% against measured oxides. That one was 1.6 to 1.8 times too high for five of nine films with much La or Zr, and only 0.4 to 0.6 of the four highest measured constants, those of Nb₂O₅, SrTa₂O₆, LaLuO₃ and a bismuth borate.", "electronic_dielectric_constant": 3.96, "static_dielectric_constant": 14.0, "mean_born_charges_e": {"Ga": 3.21, "Ge": 3.6, "In": 3.38, "O": -2.01, "Sn": 4.04}}, "run_times": ["r²SCAN+rVV10 relaxation, perturbation theory with a field and Allen–Feldman sums in our DFT code (98 atoms): 589 s on 16 vCPUs (AMD EPYC)."]}